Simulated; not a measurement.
{"reaction": "Cu(OAc) → Cu + OAc", "what": "Loss of OAc from (acetato)copper as a radical, in the gas", "ligands": {"OAc": "acetato"}, "about": "Each species is calculated as one uncharged molecule in vacuum, in its lowest form found, whatever its form in a real solid, liquid or vapour. Molecules are chosen to fill series, and some have never been made.", "series": ["Loss of OAc from M(OAc) as a radical, in the gas", "Loss of X from CuX as a radical, in the gas"], "method": {"program": "The DFT code, in Gaussian basis sets, with all electrons and scalar relativity (X2C).", "structures": "Shapes, conformers and spins were searched with the learned potential OrbMol-v2. The lowest few of each spin were then relaxed in PBE0-D3(BJ), which also gave the harmonic vibrations. That used x2c-TZVPPall on C and H, and the energies' basis on other atoms.", "energies": "Single points on those structures, each with a search for lower electronic states, in x2c-TZVPPall (quadruple zeta from K on) with added diffuse functions, and with no counterpoise correction. Open shells are unrestricted, and so is a singlet where that lowers it. Each species has the spin that is lowest in ωB97M-V, which is the main method. ωB97M(2) is a double hybrid. Its second-order term can fail badly for a partly filled d shell, above all in the first row.", "CCSD(T)": "On restricted Hartree–Fock orbitals, in x2c-TZVPPall, plus MP2's change on going to x2c-QZVPPall with added diffuse functions. Hf to Hg instead have cc-pwCVTZ-PP and cc-pwCVQZ-PP, with core potentials. The valence is correlated, with any shells just under it, and the rest is frozen. It isn't extrapolated to a complete basis. Where CCSD(T)'s reference wasn't Hartree–Fock's lowest determinant, both runs of MP2 kept that reference, by maximum overlap. ", "thermal_terms": "An ideal gas at 1 bar, of rigid rotors with PBE0-D3(BJ)'s unscaled harmonic vibrations. The entropy of modes under about 100 cm⁻¹ is damped by Grimme's formula. Only one conformer counts, so entropies and free energies of floppy molecules are rough. All the methods share these terms, and the spin–orbit shift.", "charges_and_bond_orders": "Intrinsic charges and spin populations come from the DFT code's own form of intrinsic atomic orbitals, and bond orders are Wiberg–Mayer indices in similar orbitals.", "spin_orbit_coupling": "Only degenerate radicals' first-order lowering is counted, from their PBE0 orbitals, or for a free atom from the DFT code's built-in PBE atom."}, "check_against_measurements": "This reaction counts as unchecked, as the check had too few cases like it. On 30 measured transition metals' bond enthalpies (nearly all to F, Cl or methyl, and none of them to Zr or Hf), ωB97M-V is off by a mean of 18 kJ/mol (4.8%), and passes the marks that were set beforehand.", "check_of_the_search": "Of 139 random reactions that were searched again, with 2.5 times the effort and other random starts, 0 of 263 species and 2 of 32 saddles came out over 4 kJ/mol lower. The largest fall in a barrier was 41 kJ/mol (13%). The reaction enthalpies moved by a mean of 0.1 kJ/mol (0.04%). That leaves out 1 whose repeat hadn't ended.", "doubts": ["Some of these results are doubtful; see the notes after them."], "products_less_reactants": {"enthalpy_at_298_K_kJ_per_mol": {"ωB97M-V": 350.7, "PBE0-D3(BJ)": 310.9, "r²SCAN-D4": 308.7, "ωB97M(2)": 345.2, "CCSD(T)": 358.5}, "agreement": "The 5 values agree on its sign. They span 50 kJ/mol, or 14% of ωB97M-V's.", "its_parts_kJ_per_mol": {"ωB97M-V electronic energy": 356.4, "spin–orbit shift": 0.0, "PBE0-D3(BJ) zero-point energy": -7.9, "heating to 298 K": 2.2}, "PBE0-D3(BJ)_entropy_at_298_K_J_per_mol_K": 125, "ωB97M-V_Gibbs_energy_at_1_bar_kJ_per_mol": {"298 K": 313, "500 K": 288, "700 K": 262}, "D3(BJ)_dispersion's_part_of_PBE0's_value_kJ_per_mol": 4.2}, "the_broken_bond_in_PBE0-D3(BJ)": {"ligand": "OAc", "binds": "by 2 of its 2 possible donor atoms", "distances_Å": {"Cu–O": [2.041, 2.044]}, "sum_of_those_bonds'_orders": 0.54, "ligand's_intrinsic_charge_e": -0.69, "ligand's_Bader_charge_e": -0.68, "electronic_energy_to_part_the_unrelaxed_fragments_kJ_per_mol": 333, "their_relaxation_afterwards_kJ_per_mol": {"the rest": 0, "the ligand": -17}}, "ceilings_on_the_rate": {"method": "A rough ceiling, as no path was searched: the equilibrium constant, times the rate at which the two products would rejoin if every collision of hard spheres 5 Å across did so, and at most kT/h. A barrier to rejoining, a change of spin or the need to line up makes the real rate lower, perhaps by powers of ten. It's the forward rate alone, in the high-pressure limit, so a small molecule at a reactor's pressure can be far slower, and a surface far faster. The rates aren't checked against measurements, and an error of 10 kJ/mol changes one 8-fold at 300 °C. The methods share their entropies, whose error can be tenfold too, and isn't in the spread.", "200 °C": {"log10_of_the_rate_per_s": {"ωB97M-V": -22.3, "PBE0-D3(BJ)": -17.9, "r²SCAN-D4": -17.7, "ωB97M(2)": -21.7, "CCSD(T)": -23.1}, "spread_across_methods_in_powers_of_ten": 5.5, "in_ωB97M-V": {"set_by": "the products' parting", "ΔH_kJ_per_mol": 351, "log10_of_the_prefactor_of_exp(−ΔH/RT)_per_s": 16.4}}, "300 °C": {"log10_of_the_rate_per_s": {"ωB97M-V": -15.6, "PBE0-D3(BJ)": -11.9, "r²SCAN-D4": -11.7, "ωB97M(2)": -15.1, "CCSD(T)": -16.3}, "spread_across_methods_in_powers_of_ten": 4.5, "in_ωB97M-V": {"set_by": "the products' parting", "ΔH_kJ_per_mol": 351, "log10_of_the_prefactor_of_exp(−ΔH/RT)_per_s": 16.4}}, "400 °C": {"log10_of_the_rate_per_s": {"ωB97M-V": -10.8, "PBE0-D3(BJ)": -7.7, "r²SCAN-D4": -7.6, "ωB97M(2)": -10.4, "CCSD(T)": -11.4}, "spread_across_methods_in_powers_of_ten": 3.9, "in_ωB97M-V": {"set_by": "the products' parting", "ΔH_kJ_per_mol": 351, "log10_of_the_prefactor_of_exp(−ΔH/RT)_per_s": 16.4}}}, "species": [{"species": "Cu(OAc)", "name": "(acetato)copper", "formula": "C2H3CuO2", "spin": "singlet", "spins_tried": ["singlet", "triplet"], "starts_relaxed": {"by the learned potential": 30, "by DFT, until clearly higher": 10}, "in_PBE0-D3(BJ)": {"bonds_to_the_centre": [{"ligand": "OAc", "count": 1, "binds": "by 2 of its 2 possible donor atoms", "distances_Å": {"Cu–O": [2.041, 2.044]}, "sum_of_those_bonds'_orders": 0.54, "ligand's_intrinsic_charge_e": -0.69}], "angles_degrees": {"O–Cu–O": [65]}, "centre's_charge_e": {"intrinsic": 0.69, "Bader": 0.68}, "dipole_moment_D": 2.08, "highest_filled_level_eV": -6.29, "orbital_gap_eV": 3.88, "zero_point_energy_kJ_per_mol": 132.9, "entropy_at_298_K_J_per_mol_K": 326, "strongest_harmonic_infrared_bands_[cm⁻¹,km/mol]": [[704, 30], [1453, 64], [1462, 75], [1493, 114], [1580, 398]], "atoms_Å": "Cu 0.000 0.000 0.000; O 1.179 1.310 1.035; C 1.160 0.469 1.978; C 1.876 0.782 3.258; O 0.528 -0.620 1.872; H 2.196 -0.133 3.750; H 2.719 1.443 3.073; H 1.178 1.298 3.922"}}, {"species": "Cu", "name": "copper atom", "formula": "Cu", "spin": "doublet", "⟨S²⟩_in_ωB97M-V": 0.75, "in_PBE0-D3(BJ)": {"centre's_intrinsic_spin_population": 1.0, "dipole_moment_D": 0.0, "highest_filled_level_eV": -5.53, "orbital_gap_eV": 2.73, "zero_point_energy_kJ_per_mol": 0.0, "entropy_at_298_K_J_per_mol_K": 166, "atoms_Å": "Cu 0.000 0.000 0.000"}}, {"species": "OAc", "name": "the neutral radical of the acetato ligand", "formula": "C2H3O2", "smiles": "CC([O])=O", "spin": "doublet", "⟨S²⟩_in_ωB97M-V": 0.757}], "notes_on_the_results": {"doubts": ["The DFT code warned of Cu in CCSD(T) (reference not lowest), so that method's value is less sure.", "The DFT code warned of OAc in CCSD(T) (other roots, reference not lowest), so that method's value is less sure."]}, "run_times": ["search over shapes, conformers and spins, with the learned potential OrbMol-v2, 2 runs (7 to 8 atoms): 19 to 27 s each on 4 vCPUs (AMD EPYC).", "PBE0-D3(BJ) relaxations and vibrations, in the DFT code, 3 runs (1 to 8 atoms): 16 to 661 s each on 4 vCPUs (AMD EPYC).", "single points in four functionals, with PBE0's charges and bond orders, in the DFT code, 3 runs (1 to 8 atoms): 21 to 279 s each on 4 vCPUs (AMD EPYC).", "CCSD(T) in a triple-zeta basis, and MP2 in a quadruple-zeta one, in the DFT code, 3 runs (7 to 8 atoms): 40 to 77 s each on 8 vCPUs (AMD EPYC, Intel Xeon).", "CCSD(T) in a triple-zeta basis, and MP2 in a quadruple-zeta one, in the DFT code, 2 runs (1 atoms): 8 to 10 s each on 4 vCPUs (AMD EPYC).", "PBE0-D3(BJ) single points of the two unrelaxed fragments, in the DFT code (1 atoms): 12 s on 4 vCPUs (AMD EPYC)."]}